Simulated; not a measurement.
{"formula": "CrWO4", "space_group": "Pc", "property": "electric field gradients and quadrupole couplings", "method": {"name": "r²SCAN+U (U = 1 eV on Cr and 3 eV on W)", "program": "dft", "known_error": "In our tests on 74 crystals, none a known magnet or with a U, 83 quadrupole couplings lay typically 10% from the measured ones, but small ones can be far off, and in four salts with nearly degenerate d orbitals Fe's Mössbauer splittings were mostly 1.6 to 3 times too large."}, "notes": ["The gradients are for atoms at rest. Vzz is the tensor's principal value of largest size. A coupling is the size of eQVzz/h, for the isotope's tabulated quadrupole moment Q (Stone, IAEA, INDC(NDS)-0833, 2021). A site's number counts its element's sites in the structure's order.", "Spin–orbit coupling is left out, which can move the gradients at and beside W. In our tests it moved some heavy elements' by next to nothing, and Bi's in Bi₂Se₃ by over half.", "We haven't compared a gradient at W with measurement, so the known error doesn't cover it.", "The gradients are those of the magnetic state, whose order, uneven filling of the orbitals or slight distortion can give a site a gradient or an asymmetry that the structure's symmetry forbids. Where it makes a site's atoms differ, the largest is given. An NQR line leaves out the hyperfine field of that order, which would split it.", "The remaining notes are on the crystal's structure and ground state.", "The gap in r²SCAN+U may be too narrow, but a U on Mo or W can also open a gap in a crystal that is really a metal.", "The magnetic orders were compared without spin–orbit coupling, which is strong on W, and can change which is lowest.", "r²SCAN+U can choose the wrong magnetic order, or give one to a crystal that really has none.", "With a U, an order of the d orbitals can distort a crystal far more than it really does."], "caution": "The crystal's structure or ground state is in some doubt; see the notes after the results.", "structure": {"cell": {"a": 4.561, "b": 5.525, "c": 5.056, "beta": 90.84}, "sites": [["Cr", "2a", 0, 0.1465, 0], ["W", "2a", 0.4986, 0.3367, 0.5098], ["O", "2a", 0.2241, 0.1181, 0.3355], ["O", "2a", 0.2654, 0.3849, 0.8318], ["O", "2a", 0.7191, 0.38, 0.1716], ["O", "2a", 0.767, 0.1234, 0.6585]], "relaxed_in": "r²SCAN+U (U = 1 eV on Cr and 3 eV on W)", "starting_structure": "a calculated one from the Open Quantum Materials Database"}, "values": {"sites": {"Cr": {"Vzz_1e21_V_per_m2": -1.49, "asymmetry": 0.2, "isotope": "53Cr", "quadrupole_coupling_size_MHz": 5.4, "highest_NQR_line_MHz": 2.72}, "W": {"Vzz_1e21_V_per_m2": 22.6, "asymmetry": 0.24}, "O1": {"Vzz_1e21_V_per_m2": -5.36, "asymmetry": 0.32, "Vzz_axis": "at 90° to its shortest bond (to W)", "isotope": "17O", "quadrupole_coupling_size_MHz": 3.32, "highest_NQR_line_MHz": 0.977}, "O2": {"Vzz_1e21_V_per_m2": -4.53, "asymmetry": 0.71, "Vzz_axis": "at 75° to its shortest bond (to W)", "isotope": "17O", "quadrupole_coupling_size_MHz": 2.8, "highest_NQR_line_MHz": 0.777}, "O3": {"Vzz_1e21_V_per_m2": -6.12, "asymmetry": 0.52, "Vzz_axis": "at 87° to its shortest bond (to W)", "isotope": "17O", "quadrupole_coupling_size_MHz": 3.79, "highest_NQR_line_MHz": 1.08}, "O4": {"Vzz_1e21_V_per_m2": -4.08, "asymmetry": 0.08, "Vzz_axis": "at 90° to its shortest bond (to W)", "isotope": "17O", "quadrupole_coupling_size_MHz": 2.53, "highest_NQR_line_MHz": 0.757}}}, "ground_state": {"method": "r²SCAN+U", "program": "dft", "energy_above_hull_meV_per_atom": 47, "magnetic_order": "ferromagnetic", "kind_of_order_is_decided_in_this_method": false}, "notes_on_the_results": {"notes": ["By Löwdin's projections, O1's p orbital along the axis of Vzz holds 1.75 electrons, and the two across it 1.63 each on average; O2's p orbital along the axis of Vzz holds 1.73 electrons, and the two across it 1.63 each on average; O3's p orbital along the axis of Vzz holds 1.76 electrons, and the two across it 1.63 each on average. These counts move charge from anions to cations, so they compare only between sites with like neighbours, and to about 0.03 electron. In our tests an imbalance of under 0.2 electron followed the gradient poorly.", "The remaining notes are on the crystal's structure and ground state.", "The crystal's structure is within 0.1 Å of space group P2/c.", "The crystal's relaxation began in space group P2/c with 12 atoms in the primitive cell, and didn't keep that symmetry.", "The crystal lies 47 meV per atom above another structure of this formula, one from the Materials Project in space group Cmmm.", "The magnetic order is undecided, since the lowest states are too close to rank with confidence.", "The gap depends on the order: in r²SCAN+U and on the same k-points, another state, with opposed spins and no net moment, has a gap that is 0.67 eV wider.", "The electrons with a U may settle in several states, and this is the lowest that a search found in this cell.", "A U works against bonds between atoms of Mo or W, and favours moments in their place. In this crystal, atoms of Mo or W have moments, and their polyhedra share edges or faces. Not all such neighbours really bond. But if these do, their moments, their couplings and the gap may be false, and a form with shorter bonds may be more stable. An oxide may also seem much more stable than it is: of 36 with such moments, the U lowered the energy above the hull in 28, and by over 100 meV per atom in 11."]}, "run_times": {"this_property": ["r²SCAN+U single point with electric field gradients (12 atoms, 336 k-points, spin-polarised): 57 s on 16 vCPUs (Intel Xeon).", "r²SCAN+U single point (12 atoms, 336 k-points, spin-polarised): 54 s on 16 vCPUs (Intel Xeon).", "Together these used 30 vCPU-minutes."]}}